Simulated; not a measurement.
{"formula": "Mg3CdTe4", "space_group": "P-43m", "property": "a dopant's or impurity's charge states, levels and formation energy", "of": {"defect": "Sb on Cd's site"}, "series": ["Guests on Cd's site in Mg3CdTe4 (P-43m)", "Sb on Cd's site in different crystals"], "results": {"r²SCAN+rVV10": {"method": {"name": "r²SCAN+rVV10 supercell at one k-point, searched from several starting structures in PBEsol, corrected for its size, and set against HSE06's band edges, with the energies of the states that are stable or nearly so from a larger supercell of 96 atoms", "program": "VASP 6.6.1 for the supercells and the alignment of the band edges, and our DFT code for the host's permittivities, gap in HSE06 and competing phases, with our own scripts for the search, the relaxations and the size correction", "known_error": "As it's run here, against 16 measured levels of s and p elements on a site (12 in Si or Ge), this method was 0.09 eV off on average, or 7% of the gap (34% at worst), where guessing mid-gap is 31% off. That passed our mark. It gave no value for 2 more. The tests of the method as it's run here weren't blind: the calculation, and our rules for which values count, were refined after results on those cases had been seen, though nothing was fitted to them. Formation energies were checked only for 8 interstitial 3d metals in Si, and were 0.43 eV (16%) from measured ones on average, and mostly too low.", "formation_energies": "They are VASP's, all raised by 0.01 eV, which is our DFT code's difference from it on single points at a charge of +1, each with its own elements. That is because VASP's PAW files here are lighter."}, "values": {"host_band_gap_in_HSE06_eV": 2.75, "stable_charges": [2, 1, 0, -1], "transition_levels": [{"charges": "+2/+1", "above_valence_band_eV": 0.22, "below_conduction_band_eV": 2.53}, {"charges": "+1/0", "above_valence_band_eV": 1.69, "below_conduction_band_eV": 1.07}, {"charges": "0/-1", "above_valence_band_eV": 2.22, "below_conduction_band_eV": 0.54}], "formation_energy_with_fermi_level_at_valence_band_top_eV": {"+3": 0.11, "+2": -0.24, "+1": -0.02, "0": 1.67, "-1": 3.88, "-2": 6.79, "-3": 9.99}, "formation_energy_with_fermi_level_in_mid_gap_eV": 1.36, "growth_for_these_energies": {"favours_the_defect": "most", "chemical_potentials_from_elements_at_0_K_eV": {"Sb": 0.0, "Cd": -0.81}, "in_equilibrium_with": ["elemental Sb", "solid Sb₂Te₃ from the Materials Project", "solid CdTe from the Materials Project"]}, "unpaired_electrons": {"+2": 1, "+1": 0, "0": 1, "-1": 0}, "capture_of_a_carrier": {"charge_before": 0, "captures": "hole", "zero_phonon_line_eV": 1.69, "relaxation_energy_eV": 0.78, "mean_phonon_energy_meV": 13, "huang_rhys_factor": 59.4, "classical_barrier_to_nonradiative_capture_eV": 0.26, "emission_peak_if_radiative_eV": 0.9, "emission_width_at_300_K_eV": 0.48}}, "bader_charges": {"method": "Bader's partition of r²SCAN+rVV10's density in our DFT code, on VASP's structures and spins, in units of e. They are usually much smaller than formal charges.", "by_the_cell's_charge": {"+2": {"guest": 0.64, "atom_that_it_replaces": 0.62, "nearest_neighbours": [{"element": "Te", "count": 4, "mean_charge": -1.02, "in_the_perfect_crystal": -1.36}]}, "+1": {"guest": 0.67, "atom_that_it_replaces": 0.62, "nearest_neighbours": [{"element": "Te", "count": 4, "mean_charge": -1.19, "in_the_perfect_crystal": -1.36}]}, "0": {"guest": 0.42, "atom_that_it_replaces": 0.62, "nearest_neighbours": [{"element": "Te", "count": 4, "mean_charge": -1.31, "in_the_perfect_crystal": -1.36}]}, "−1": {"guest": 0.0, "atom_that_it_replaces": 0.62, "nearest_neighbours": [{"element": "Mg", "count": 3, "mean_charge": 1.61, "in_the_perfect_crystal": 1.6}, {"element": "Te", "count": 3, "mean_charge": -1.33, "in_the_perfect_crystal": -1.36}]}}}, "second_code": {"method": "Our DFT code repeated the stable states in r²SCAN+rVV10 as single points on VASP's structures and spins, with its own PAW files and its own energies of the elements. It then searched each for a lower electronic state, with the spin free and the atoms held. The structures, the band edges, any change in a larger supercell and any hydrogen-like estimate are taken from the first calculation, so those aren't checked.", "levels_above_valence_band": {"(+2/+1)": {"VASP_eV": 0.22, "dft_eV": 0.23, "difference_as_percent_of_the_gap": 0.4}, "(+1/0)": {"VASP_eV": 1.69, "dft_eV": 1.69, "difference_as_percent_of_the_gap": 0.1}, "(0/−1)": {"VASP_eV": 2.22, "dft_eV": 2.21, "difference_as_percent_of_the_gap": -0.1}}, "formation_energy_from_the_elements_in_mid_gap": {"VASP_eV": 2.15, "dft_eV": 2.17, "difference_as_percent": 0.6}, "search_by_charge": {"+2": "It found no state more than 0.05 eV lower.", "+1": "It found no state more than 0.05 eV lower.", "0": "It found no state more than 0.05 eV lower.", "−1": "It found no state more than 0.05 eV lower."}}, "g0w0": {"method": "Our DFT code ran G₀W₀ from r²SCAN, without spin–orbit coupling, on the host's own cell, with a k-mesh of 3×3×3, and on the defect's closed shells, with the supercell's 48 sites and one k-point. A closed shell's quasiparticle gives the level with the atoms held, and our own code corrects that for the cell's size, taking its charge as a point. VASP's energy of the relaxation that follows is added where an electron leaves, and subtracted where one arrives. A level that takes several electrons at once is the mean of its steps. These levels weren't converged in the cell's size or checked against measurements, and a d or f level can depend strongly on the functional from which G₀W₀ starts.", "host's_gap_eV": 3.29, "levels": {"(+2/+1)": {"r²SCAN+rVV10's_level_as_percent_of_HSE06's_gap": 8, "G₀W₀'s_level_above_its_valence_band_eV": 0.41, "as_percent_of_its_gap": 12, "steps": [{"from_charge": 1, "to_charge": 2, "G₀W₀'s_level_with_the_atoms_held_eV": 0.21, "r²SCAN+rVV10's_relaxation_energy_eV": 0.21, "change_in_a_larger_supercell_eV": -0.01}]}, "(+1/0)": {"r²SCAN+rVV10's_level_as_percent_of_HSE06's_gap": 61, "G₀W₀'s_level_above_its_valence_band_eV": 2.03, "as_percent_of_its_gap": 62, "steps": [{"from_charge": 1, "to_charge": 0, "G₀W₀'s_level_with_the_atoms_held_eV": 2.81, "r²SCAN+rVV10's_relaxation_energy_eV": 0.76, "change_in_a_larger_supercell_eV": -0.02}]}, "(0/−1)": {"r²SCAN+rVV10's_level_as_percent_of_HSE06's_gap": 81, "G₀W₀'s_level_above_its_valence_band_eV": 2.5, "as_percent_of_its_gap": 76, "steps": [{"from_charge": -1, "to_charge": 0, "G₀W₀'s_level_with_the_atoms_held_eV": 2.11, "r²SCAN+rVV10's_relaxation_energy_eV": 0.37, "change_in_a_larger_supercell_eV": 0.01}]}}}}, "HSE06": {"method": {"name": "HSE06 supercell at one k-point, with the atoms relaxed from where r²SCAN+rVV10 left them after a search in PBEsol, and corrected for its size, with r²SCAN+rVV10's changes of energy in a larger supercell of 96 atoms", "program": "Our DFT code, after the semilocal runs in VASP 6.6.1, with our own scripts for the search, the relaxations and the size correction", "known_error": "As it's run here, against 18 measured levels of s and p elements on a site (13 in Si or Ge), this method was 0.08 eV off on average, or 9% of the gap (36% at worst), and mostly too high, where guessing mid-gap is 32% off. That passed our mark. The tests of the method as it's run here weren't blind: the calculation, and our rules for which values count, were refined after results on those cases had been seen, though nothing was fitted to them."}, "values": {"host_band_gap_eV": 2.75, "stable_charges": [2, 1, 0, -1], "transition_levels": [{"charges": "+2/+1", "above_valence_band_eV": 0.22, "below_conduction_band_eV": 2.54}, {"charges": "+1/0", "above_valence_band_eV": 1.69, "below_conduction_band_eV": 1.07}, {"charges": "0/-1", "above_valence_band_eV": 2.12, "below_conduction_band_eV": 0.64}], "capture_of_a_carrier": {"charge_before": 0, "captures": "hole", "zero_phonon_line_eV": 1.69, "relaxation_energy_eV": 0.85, "mean_phonon_energy_meV": 13, "huang_rhys_factor": 64.5, "classical_barrier_to_nonradiative_capture_eV": 0.21, "emission_peak_if_radiative_eV": 0.84, "emission_width_at_300_K_eV": 0.5}}}, "DD-RSH-CAM": {"method": {"name": "DD-RSH-CAM supercell at one k-point, with the atoms relaxed from where r²SCAN+rVV10 left them after a search in PBEsol, and corrected for its size, with r²SCAN+rVV10's changes of energy in a larger supercell of 96 atoms", "program": "Our DFT code, after the semilocal runs in VASP 6.6.1, with our own scripts for the search, the relaxations and the size correction", "known_error": "As it's run here, against 16 measured levels of s and p elements on a site (13 in Si or Ge), this method was 0.10 eV off on average, or 10% of the gap (42% at worst), and mostly too high, where guessing mid-gap is 31% off. That passed our mark. It gave no value for 2 more. The tests of the method as it's run here weren't blind: the calculation, and our rules for which values count, were refined after results on those cases had been seen, though nothing was fitted to them."}, "values": {"host_band_gap_eV": 3.36, "stable_charges": [3, 2, 1, 0, -1, -2], "transition_levels": [{"charges": "+3/+2", "above_valence_band_eV": 0.02, "below_conduction_band_eV": 3.34}, {"charges": "+2/+1", "above_valence_band_eV": 0.54, "below_conduction_band_eV": 2.81}, {"charges": "+1/0", "above_valence_band_eV": 1.98, "below_conduction_band_eV": 1.38}, {"charges": "0/-1", "above_valence_band_eV": 2.44, "below_conduction_band_eV": 0.92}, {"charges": "-1/-2", "above_valence_band_eV": 3.28, "below_conduction_band_eV": 0.08}], "capture_of_a_carrier": {"charge_before": 0, "captures": "hole", "zero_phonon_line_eV": 1.98, "relaxation_energy_eV": 0.88, "mean_phonon_energy_meV": 13, "huang_rhys_factor": 65.0, "classical_barrier_to_nonradiative_capture_eV": 0.35, "emission_peak_if_radiative_eV": 1.1, "emission_width_at_300_K_eV": 0.51}}}}, "agreement": "The functionals r²SCAN+rVV10, HSE06 and DD-RSH-CAM agree that this defect can turn positive (a donor level) or negative (an acceptor level), but not on its charges: in r²SCAN+rVV10 and HSE06 it is stable at a charge of +2, +1, 0 and −1; in DD-RSH-CAM at +3, +2, +1, 0, −1 and −2. A level counts here however deep it is, and needn't dope the crystal. Of the levels that can be compared, (+2/+1) differs most: r²SCAN+rVV10, HSE06 and DD-RSH-CAM put it 8%, 8% and 16% of the way up their gaps, and differ by 8% of the gap. These results aren't independent: the hybrids start from r²SCAN+rVV10's structures and spins, or from each other's, and try no other charge, and r²SCAN+rVV10 takes HSE06's band edges.", "formation_energy_from_the_elements_in_mid_gap": {"about": "The guest comes from its element at 0 K, and any atom that it replaces returns to its own, so no compound limits their chemical potentials. The Fermi level is in the middle of HSE06's gap, and each method has its own lowest charge there. The elements have r²SCAN's structures and magnetic orders in each method, but for weak moments and moves worth under 0.05 eV, and any change that r²SCAN found in a larger supercell is added in each. Unless it's noted otherwise, the r²SCAN and rev-vdW-DF2 values are VASP's, shifted by our DFT code's difference from it on single points in r²SCAN. The HSE06 value comes from the same code and supercells as its levels, with no dispersion forces. The rev-vdW-DF2 value comes from single points in VASP on r²SCAN's structures and spins, at each charge within 0.5 eV of the lowest in r²SCAN. HSE06's and rev-vdW-DF2's formation energies haven't been checked against measurements.", "r²SCAN+rVV10": {"program": "VASP, shifted towards our DFT code", "charge": 1, "energy_eV": 2.17}, "HSE06": {"program": "our DFT code", "charge": 1, "energy_eV": 2.31, "by_charge_with_fermi_level_at_valence_band_top_eV": {"+2": 0.71, "+1": 0.93, "0": 2.62, "−1": 4.74}}, "rev-vdW-DF2": {"program": "VASP, shifted towards our DFT code", "charge": 1, "energy_eV": 1.85}, "agreement": {"on_the_sign": "they agree", "spread_eV": 0.46, "spread_as_percent_of_the_mean_size": 22}}, "explaining_quantities": {"about": "These are for the first supercell, and the charges that came out stable, except those whose energy is only an estimate. Each functional relaxes from the last one's structure, and stops once it's predicted to gain under 8 meV more (16 in r²SCAN, after its first step), so distances may be a few hundredths of an Å off its own minimum, or still the last one's. One k-point can split bonds that should be equal, by as much as 6% for a soft centre in a narrow gap, and so a splitting of that size doesn't show a real distortion. A guest's move off its site may be false too. Orbitals are Kohn–Sham ones at the supercell's one k-point, which misses the band edges, and count from that functional's own valence-band top with no correction for the cell's charge, so they aren't transition levels. The nearest atoms needn't all be bonded.", "host_band_edges_on_r²SCAN+rVV10's_structure_with_the_mean_potentials_aligned": {"r²SCAN+rVV10": {"valence_band_top_eV": 0.0, "conduction_band_bottom_eV": 2.4}, "HSE06": {"valence_band_top_eV": -0.29, "conduction_band_bottom_eV": 2.46}}, "host_static_permittivity_in_r²SCAN_principal_values": [7.9, 7.9, 7.9], "r²SCAN+rVV10": {"moments_and_shares": "within VASP's atomic spheres", "nearest_atoms_of_the_replaced_atom_Å": {"Te": [2.83, 2.83, 2.83, 2.83]}, "by_charge": {"+2": {"no_atom_moved_in_this_functional": true, "nearest_atoms_Å": {"Te": [2.91, 2.91, 2.91, 2.91]}, "guest_off_its_site_Å": 0.01, "largest_move_of_a_host_atom_Å": 0.12, "the_cell's_moment_μB": 1, "moment_on_the_guest_μB": 0.06, "highest_filled_orbital": {"eV": 0.05, "percent_on_the_guest": 17}, "lowest_empty_orbital": {"eV": 0.44, "percent_on_the_guest": 18}}, "+1": {"no_atom_moved_in_this_functional": true, "nearest_atoms_Å": {"Te": [2.98, 2.98, 2.99, 2.99]}, "guest_off_its_site_Å": 0.01, "largest_move_of_a_host_atom_Å": 0.15, "the_cell's_moment_μB": 0, "highest_filled_orbital": {"eV": 0.36, "percent_on_the_guest": 16}, "lowest_empty_orbital": {"eV": 2.15, "percent_on_the_guest": 45}}, "0": {"no_atom_moved_in_this_functional": true, "nearest_atoms_Å": {"Te": [2.97, 2.98, 3.0, 3.4]}, "guest_off_its_site_Å": 0.84, "largest_move_of_a_host_atom_Å": 0.34, "the_cell's_moment_μB": 1, "moment_on_the_guest_μB": 0.29, "highest_filled_orbital": {"eV": 1.05, "percent_on_the_guest": 49}, "lowest_empty_orbital": {"eV": 2.01, "percent_on_the_guest": 56}}, "-1": {"nearest_atoms_Å": {"Te": [2.98, 2.99, 3.01], "Mg": [3.52, 3.53, 3.58]}, "guest_off_its_site_Å": 1.14, "largest_move_of_a_host_atom_Å": 0.35, "the_cell's_moment_μB": 0, "highest_filled_orbital": {"eV": 1.6, "percent_on_the_guest": 52}, "lowest_empty_orbital": {"eV": 2.94, "percent_on_the_guest": 34}}}}, "HSE06": {"moments_and_shares": "Hirshfeld's and Voronoi's, in our DFT code", "nearest_atoms_of_the_replaced_atom_Å": {"Te": [2.83, 2.83, 2.83, 2.83]}, "by_charge": {"+2": {"nearest_atoms_Å": {"Te": [2.88, 2.88, 2.88, 2.88]}, "guest_off_its_site_Å": 0.01, "largest_move_of_a_host_atom_Å": 0.12, "the_cell's_moment_μB": 1, "moment_on_the_guest_μB": 0.06, "highest_filled_orbital": {"eV": 0.24, "percent_on_the_guest": 12}, "lowest_empty_orbital": {"eV": 0.9, "percent_on_the_guest": 13}}, "+1": {"nearest_atoms_Å": {"Te": [2.96, 2.96, 2.96, 2.96]}, "guest_off_its_site_Å": 0.0, "largest_move_of_a_host_atom_Å": 0.13, "the_cell's_moment_μB": 0, "highest_filled_orbital": {"eV": 0.51, "percent_on_the_guest": 11}, "lowest_empty_orbital": {"eV": 2.63, "percent_on_the_guest": 39}}, "0": {"nearest_atoms_Å": {"Te": [2.93, 2.94, 2.97, 3.42]}, "guest_off_its_site_Å": 0.83, "largest_move_of_a_host_atom_Å": 0.31, "the_cell's_moment_μB": 1, "moment_on_the_guest_μB": 0.58, "highest_filled_orbital": {"eV": 1.07, "percent_on_the_guest": 44}, "lowest_empty_orbital": {"eV": 2.37, "percent_on_the_guest": 50}}, "-1": {"nearest_atoms_Å": {"Te": [2.98, 2.99, 3.01], "Mg": [3.58, 3.58, 3.63]}, "guest_off_its_site_Å": 1.08, "largest_move_of_a_host_atom_Å": 0.36, "the_cell's_moment_μB": 0, "highest_filled_orbital": {"eV": 1.62, "percent_on_the_guest": 47}, "lowest_empty_orbital": {"eV": 3.39, "percent_on_the_guest": 28}}}}, "DD-RSH-CAM": {"moments_and_shares": "Hirshfeld's and Voronoi's, in our DFT code", "nearest_atoms_of_the_replaced_atom_Å": {"Te": [2.84, 2.84, 2.84, 2.84]}, "by_charge": {"+3": {"nearest_atoms_Å": {"Te": [2.77, 2.77, 2.77, 2.77]}, "guest_off_its_site_Å": 0.01, "largest_move_of_a_host_atom_Å": 0.18, "the_cell's_moment_μB": 0, "highest_filled_orbital": {"eV": -0.45, "percent_on_the_guest": 0}, "lowest_empty_orbital": {"eV": 1.32, "percent_on_the_guest": 14}}, "+2": {"nearest_atoms_Å": {"Te": [2.87, 2.87, 2.88, 2.88]}, "guest_off_its_site_Å": 0.0, "largest_move_of_a_host_atom_Å": 0.12, "the_cell's_moment_μB": 1, "moment_on_the_guest_μB": 0.06, "highest_filled_orbital": {"eV": 0.32, "percent_on_the_guest": 12}, "lowest_empty_orbital": {"eV": 1.46, "percent_on_the_guest": 13}}, "+1": {"nearest_atoms_Å": {"Te": [2.96, 2.96, 2.96, 2.96]}, "guest_off_its_site_Å": 0.0, "largest_move_of_a_host_atom_Å": 0.12, "the_cell's_moment_μB": 0, "highest_filled_orbital": {"eV": 0.6, "percent_on_the_guest": 12}, "lowest_empty_orbital": {"eV": 3.17, "percent_on_the_guest": 39}}, "0": {"nearest_atoms_Å": {"Te": [2.95, 2.96, 2.98, 3.43]}, "guest_off_its_site_Å": 0.82, "largest_move_of_a_host_atom_Å": 0.31, "the_cell's_moment_μB": 1, "moment_on_the_guest_μB": 0.59, "highest_filled_orbital": {"eV": 1.1, "percent_on_the_guest": 44}, "lowest_empty_orbital": {"eV": 2.92, "percent_on_the_guest": 50}}, "-1": {"nearest_atoms_Å": {"Te": [2.97, 2.98, 3.0], "Mg": [3.59, 3.59, 3.64]}, "guest_off_its_site_Å": 1.07, "largest_move_of_a_host_atom_Å": 0.34, "the_cell's_moment_μB": 0, "highest_filled_orbital": {"eV": 1.71, "percent_on_the_guest": 47}, "lowest_empty_orbital": {"eV": 3.98, "percent_on_the_guest": 29}}, "-2": {"nearest_atoms_Å": {"Te": [2.93, 3.11], "Mg": [2.95, 3.03]}, "guest_off_its_site_Å": 1.67, "largest_move_of_a_host_atom_Å": 1.19, "the_cell's_moment_μB": 1, "moment_on_the_guest_μB": 0.63, "highest_filled_orbital": {"eV": 1.45, "percent_on_the_guest": 43}, "lowest_empty_orbital": {"eV": 3.3, "percent_on_the_guest": 51}}}}}, "structure": {"host": {"relaxed_in": "r²SCAN+rVV10", "relaxed_by": "our DFT code", "cell": {"a": 6.458}, "sites": [["Mg", "3c", 0, 0.5, 0.5], ["Cd", "1a", 0, 0, 0], ["Te", "4e", 0.2529, 0.2529, 0.2529]], "starting_structure": "an ordered model of a disordered alloy, made by putting other elements into a structure from the Materials Project or the Crystallography Open Database and relaxing it with the learned potential PET-OMat"}, "defect_in_r²SCAN+rVV10": {"supercell_vectors_Å": [[6.458, -6.458, 6.458], [6.458, -6.458, -6.458], [6.458, 12.917, 0.0]], "the_16_nearest_atoms_from_the_guest_by_charge_Å": {"+2": [["Te", 1.69, 1.67, 1.68], ["Te", -1.69, -1.67, 1.67], ["Te", -1.68, 1.68, -1.68], ["Te", 1.68, -1.69, -1.68], ["Mg", 0.1, 3.28, -3.27], ["Mg", -0.1, -3.28, -3.27], ["Mg", 3.29, 0.09, -3.26], ["Mg", -3.28, -0.09, -3.27], ["Mg", 0.06, -3.3, 3.27], ["Mg", -0.06, 3.3, 3.27], ["Mg", -3.29, 3.29, 0.08], ["Mg", 3.29, -3.29, 0.08], ["Mg", -3.31, 0.07, 3.28], ["Mg", 3.3, 3.28, -0.08], ["Mg", -3.3, -3.29, -0.08], ["Mg", 3.31, -0.07, 3.28]], "+1": [["Te", 1.72, 1.72, 1.72], ["Te", -1.71, 1.72, -1.74], ["Te", -1.74, -1.72, 1.71], ["Te", 1.71, -1.73, -1.74], ["Mg", -0.04, 3.28, 3.27], ["Mg", 3.28, -0.04, 3.27], ["Mg", -3.28, -0.06, -3.27], ["Mg", 3.27, -3.28, 0.03], ["Mg", -3.29, 3.26, 0.02], ["Mg", 0.01, -3.29, 3.27], ["Mg", -0.06, -3.28, -3.28], ["Mg", 0.06, 3.27, -3.29], ["Mg", 3.29, 3.28, -0.03], ["Mg", 3.29, 0.04, -3.28], ["Mg", -3.3, 0.02, 3.28], ["Mg", -3.29, -3.29, -0.05]], "0": [["Te", 2.34, -1.27, -1.31], ["Te", -1.26, 2.35, -1.34], ["Te", -1.28, -1.31, 2.37], ["Te", 1.97, 1.96, 1.95], ["Mg", -2.74, 0.48, -2.77], ["Mg", -2.75, -2.77, 0.51], ["Mg", 0.51, -2.77, -2.77], ["Te", -4.3, -1.17, -1.16], ["Te", -1.13, -4.32, -1.14], ["Te", -1.12, -1.15, -4.34], ["Mg", -2.76, 3.78, 0.53], ["Mg", 3.79, -2.78, 0.55], ["Mg", -2.78, 0.54, 3.8], ["Mg", 0.57, -2.81, 3.81], ["Mg", 3.83, 0.56, -2.8], ["Mg", 0.59, 3.82, -2.81]], "-1": [["Te", 2.51, -1.12, -1.14], ["Te", -1.11, 2.53, -1.14], ["Te", -1.12, -1.14, 2.55], ["Mg", -2.45, 0.54, -2.48], ["Mg", -2.45, -2.48, 0.55], ["Mg", 0.56, -2.49, -2.51], ["Te", 2.21, 2.22, 2.22], ["Te", -4.22, -1.0, -0.99], ["Te", -0.96, -4.24, -0.99], ["Te", -0.96, -0.98, -4.27], ["Mg", -2.59, 3.93, 0.74], ["Mg", 3.94, -2.59, 0.73], ["Mg", -2.59, 0.75, 3.94], ["Mg", 0.77, -2.63, 3.94], ["Mg", 3.97, 0.73, -2.6], ["Mg", 0.72, 3.97, -2.62]]}}}, "notes": {"on all the methods": ["Charges from +3 to −3 were calculated, in a supercell of 48 atoms whose images lie 11.2 Å apart. There, at one mean-value k-point, away from Γ, VASP relaxed 69 defect structures with PBEsol, and then, with r²SCAN+rVV10, the best at each charge that the defect held. A relaxation stops, often at its first step in the second functional, once it is predicted to gain under 4 meV more in the first or 8 meV in the second (16 after its first step), and that gain is counted. One that runs out of steps may have up to 50 meV left. The size correction (after Kumagai and Oba) uses a static permittivity of 7.9. Of the structures in PBEsol, 32 began from random distortions, at charges of +3, +2, +1, 0, −1 and −2. Where PBEsol left other forms near the best there, the lowest few were relaxed in r²SCAN+rVV10 too. Last, ten in PBEsol began from the best structure of a nearby charge. That stage found no clearly lower state that is counted.", "Only the nearest neighbours are listed, so longer bonds may be left out.", "Every value leaves out spin–orbit coupling, which in r²SCAN+rVV10 narrows the host's gap by 0.26 eV (11%).", "The host was relaxed with its symmetry kept. On a coarser k-mesh that both codes took, VASP's gap with the supercell's PAW files differs from our DFT code's in HSE06 by −0.081 eV (−3.0%), and in DD-RSH-CAM by −0.085 eV (−2.5%). The conduction-band bottom is set by our DFT code's gap, so depths below it from VASP's cells would change by as much against VASP's own.", "DD-RSH-CAM's share of exact exchange comes from the electronic permittivity in r²SCAN, and wasn't made self-consistent. Fitted to the screening in the random-phase approximation on r²SCAN's bands, its inverse range is 1.11 Å⁻¹.", "The search can still miss a lower structure. In 91 settled defects of a random sample, twelve further random starting structures at each charge that they held lowered the least energy at some Fermi level by over 0.1 eV in 11, in r²SCAN's first supercell. The median of those falls was 0.4 eV (17% of the gap), and the largest 1.9 eV. Counting unstable charges too, 27 of 424 states fell by over 0.1 eV. This record's values include no such further random structures.", "To scale any error here, 0.1 eV is 3.6% of this crystal's gap in HSE06. The tests and other runs of ours that the methods' notes cite mostly used earlier builds of the programs."], "on r²SCAN+rVV10": ["Aligned by the mean electrostatic potential, HSE06's valence-band top lies 0.29 eV below r²SCAN+rVV10's, and its conduction-band bottom 0.06 eV above r²SCAN+rVV10's, whose gap is 2.40 eV with the supercell's settings. Unless it is said below, a deep level stays put while those edges move, so its depth changes by that edge's shift.", "With r²SCAN+rVV10, VASP also relaxed the states that are stable or nearly so in a larger supercell, of 96 atoms whose images lie 15.8 Å apart, and corrected them likewise. That changed their energies by −0.02 eV at +2, −0.03 eV at +1, −0.05 eV at 0, −0.03 eV at −1 and +0.02 eV at −2. The results include those changes, while the structures and the relaxation that follows a capture are the first cell's. Any other charge takes the change of the nearest one that was repeated. Counting from the valence-band top, the first cell alone gave (+2/+1) at 0.23 eV; (+1/0) at 1.70 eV; (0/−1) at 2.20 eV.", "At a charge of +2, with one unpaired electron and 82% of the atoms' spin on four Te and one Sb, it has 4 Te at 2.91 Å, where Cd had 4 Te at 2.83 Å. At a charge of +1, it has 4 Te at 2.99 Å, where Cd had 4 Te at 2.83 Å. At a charge of 0, with one unpaired electron and 67% of the atoms' spin on one Sb, it has 4 Te at 2.97 to 3.40 Å, where Cd had 4 Te at 2.83 Å, and lies 0.8 Å off the site. At a charge of −1, it has 3 Te at 2.98 to 3.01 Å and 3 Mg at 3.52 to 3.58 Å, where Cd had 4 Te at 2.83 Å (of which 1 Te is now 3.84 Å away), and lies 1.1 Å off the site.", "At a charge of −3 it or the atoms near it can rearrange, but the best such structure that was found misses being stable by 0.60 eV where it comes nearest: it has 2 Mg at 2.78 to 2.82 Å and 2 Te at 2.93 to 3.18 Å, where Cd had 4 Te at 2.83 Å (of which 2 Te are now 3.94 Å away), and lies 1.8 Å off the site, and one Te atom has moved 1.3 Å away from the defect's site.", "These energies put the crystal 1 meV per atom above its competing phases of other formulas, which is within the functional's error, so it is taken as level with them, which narrows the chemical potentials' range or fixes them.", "At a charge of 0 the defect can capture a hole from the valence-band top, which frees 1.69 eV. The atoms then move, by 11.4 amu^½ Å in mass-weighted distance, and give 0.78 eV to phonons, so the emission peaks at 0.90 eV. Of that relaxation, 0.07 eV is the correction for the cell's size, mostly for the ions' polarisation beyond it. The motion and its forces are only those within the cell. By the forces that set off that motion, the phonons' mean energy is 13 meV, and so the Huang–Rhys factor is 59. That makes the band 0.24 eV wide at half its height in the cold, and 0.48 eV at 300 K. The two states' parabolas cross 0.26 eV up, which is the classical barrier to capture without light. Any error in HSE06's gap passes into these energies. Stiff modes rule the phonons' mean energy, so the Huang–Rhys factor is a lower bound. In our tests of an earlier version of this method in GaN, emission peaks were 0.15 to 0.9 eV too low, or 4 to 26% of its gap.", "That near the valence-band top, and at so high a charge, (+2/+1) may not lie in the gap at all, given the error of the correction for the cell's size.", "With the Fermi level less than 0.12 eV above the valence-band top its energy is below zero, so it would form until it had pushed the Fermi level back.", "At a charge of +3, where it isn't stable, the last carriers may be the band's own, which only so small a cell holds near the defect. The size correction reaches 2.1 eV in the first supercell, so the energy at a charge of +3 is less sure. The level (+2/+1) lies inside r²SCAN's own valence band, and would leave the gap if it moved with that edge to HSE06's. HSE06 often makes so wide a gap too narrow, by a few tenths of an eV or, in the widest, by over 2 eV, so levels may lie further from one edge or both than is given, and one just inside the true gap may be missed. The edges' error also passes into the formation energies of charged states, and of those with a shallow or localised carrier.", "The chemical potentials rest on energies at 0 K in r²SCAN+rVV10, by our DFT code, of the elements, the host and any competing phases, each relaxed within its symmetry and searched for lower magnetic states in small cells. Those phases were picked from lists of known and predicted crystals by earlier calculations and learned potentials' estimates, so one may have been missed. Unmeasured cells that seem to be only the host with a little of the guest weren't counted."], "on HSE06": ["Our DFT code then relaxed the perfect cell and seven of the defect's structures in HSE06, on the same lattice but without dispersion forces. The perfect cell's atoms hardly moved. The valence-band top and the gap of 2.75 eV are HSE06's by our DFT code for the crystal's own cell, whose atoms were relaxed likewise, but on a k-mesh and with its symmetry kept. That hardly changed the gap.", "At each structure's end our DFT code searched for a lower electronic state, with the net spin free. The atoms were held in that search, so it can miss a state that is lower only once they have moved. For the states that count it found none more than 0.03 eV lower.", "With r²SCAN+rVV10, VASP also relaxed the states that are stable or nearly so in a larger supercell, of 96 atoms whose images lie 15.8 Å apart, and corrected them likewise. That changed their energies by −0.02 eV at +2, −0.03 eV at +1, −0.05 eV at 0, −0.03 eV at −1 and +0.02 eV at −2. HSE06 wasn't run in that cell, and its energies at those charges are given the same changes. Any other charge takes the change of the nearest one that was repeated.", "As the Fermi level rises through the gap, the defect's charge goes from +2 to +1, then 0, then −1. (+2/+1) lies 0.22 eV above the valence-band top and 2.54 eV below the conduction-band bottom. (+1/0) lies 1.69 eV above the valence-band top and 1.07 eV below the conduction-band bottom. (0/−1) lies 2.12 eV above the valence-band top and 0.64 eV below the conduction-band bottom.", "Counting from the valence-band top, the study from r²SCAN+rVV10's energies, in the same gap, has (+2/+1) at 0.22 eV; (+1/0) at 1.69 eV; (0/−1) at 2.22 eV.", "At a charge of +2, with one unpaired electron and 73% of the atoms' spin on four Te, it has 4 Te at 2.88 Å, where Cd had 4 Te at 2.83 Å. At a charge of +1, it has 4 Te at 2.96 Å, where Cd had 4 Te at 2.83 Å. At a charge of 0, with one unpaired electron and 58% of the atoms' spin on one Sb, it has 4 Te at 2.93 to 3.42 Å, where Cd had 4 Te at 2.83 Å, and lies 0.8 Å off the site. At a charge of −1, it has 3 Te at 2.98 to 3.01 Å and 3 Mg at 3.58 to 3.63 Å, where Cd had 4 Te at 2.83 Å (of which 1 Te is now 3.77 Å away), and lies 1.1 Å off the site.", "At a charge of −3 it can rearrange, but the best such structure that was found misses being stable by 0.56 eV where it comes nearest: it has 2 Mg at 2.79 to 2.82 Å and 2 Te at 2.95 to 3.22 Å, where Cd had 4 Te at 2.83 Å (of which 2 Te are now 3.91 Å away), and lies 1.7 Å off the site, and one Te atom has moved 1.4 Å away from the defect's site.", "The defect's own relaxation in HSE06 gained 0.01 eV at +3, 0.01 eV at +2, 0.01 eV at +1, 0.01 eV at 0, 0.01 eV at −1, 0.01 eV at −2 and 0.01 eV at −3.", "At a charge of 0 the defect can capture a hole from the valence-band top, which frees 1.69 eV. The atoms then move, by 10.7 amu^½ Å in mass-weighted distance, and give 0.85 eV to phonons, so the emission peaks at 0.84 eV. Of that relaxation, 0.07 eV is the correction for the cell's size, mostly for the ions' polarisation beyond it. The motion and its forces are only those within the cell. By the forces that set off that motion, the phonons' mean energy is 13 meV, and so the Huang–Rhys factor is 65. That makes the band 0.25 eV wide at half its height in the cold, and 0.50 eV at 300 K. The two states' parabolas cross 0.21 eV up, which is the classical barrier to capture without light. Any error in HSE06's gap passes into these energies. Stiff modes rule the phonons' mean energy, so the Huang–Rhys factor is a lower bound. This hybrid's light, as it's calculated here, wasn't checked against measurement.", "That near the valence-band top, and at so high a charge, (+2/+1) may not lie in the gap at all, given the error of the correction for the cell's size.", "HSE06 often makes so wide a gap too narrow, by a few tenths of an eV or, in the widest, by over 2 eV, so levels may lie further from one edge or both than is given, and one just inside the true gap may be missed."], "on DD-RSH-CAM": ["Our DFT code then relaxed the perfect cell and seven of the defect's structures in DD-RSH-CAM, on the same lattice but without dispersion forces. The perfect cell's atoms moved by up to 0.01 Å, which gained 0.00 eV, and the defect's structures were given the same moves beforehand. The valence-band top and the gap of 3.36 eV are DD-RSH-CAM's by our DFT code for the crystal's own cell, whose atoms were relaxed likewise, but on a k-mesh and with its symmetry kept. That narrowed the gap by 0.01 eV. DD-RSH-CAM's share of exact exchange falls from 100% at short range to 18% at long range, which is the inverse of the crystal's electronic permittivity, and is half way between at 0.4 Å.", "At each structure's end our DFT code searched for a lower electronic state, with the net spin free. The atoms were held in that search, so it can miss a state that is lower only once they have moved. For the states that count it found none more than 0.03 eV lower.", "With r²SCAN+rVV10, VASP also relaxed the states that are stable or nearly so in a larger supercell, of 96 atoms whose images lie 15.8 Å apart, and corrected them likewise. That changed their energies by −0.02 eV at +2, −0.03 eV at +1, −0.05 eV at 0, −0.03 eV at −1 and +0.02 eV at −2. DD-RSH-CAM wasn't run in that cell, and its energies at those charges are given the same changes. Any other charge takes the change of the nearest one that was repeated.", "As the Fermi level rises through the gap, the defect's charge goes from +3 to +2, then +1, then 0, then −1, then −2. (+3/+2) lies 0.02 eV above the valence-band top and 3.34 eV below the conduction-band bottom. (+2/+1) lies 0.54 eV above the valence-band top and 2.81 eV below the conduction-band bottom. (+1/0) lies 1.98 eV above the valence-band top and 1.38 eV below the conduction-band bottom. (0/−1) lies 2.44 eV above the valence-band top and 0.92 eV below the conduction-band bottom. (−1/−2) lies 3.28 eV above the valence-band top and 0.08 eV below the conduction-band bottom.", "Counting from the valence-band top, the study from r²SCAN+rVV10's energies, in HSE06's gap of 2.8 eV, has (+2/+1) at 0.22 eV; (+1/0) at 1.69 eV; (0/−1) at 2.22 eV. That puts (+2/+1) 2.53 eV, (+1/0) 1.07 eV and (0/−1) 0.54 eV below HSE06's conduction-band bottom.", "At a charge of +3, it has 4 Te at 2.77 Å, where Cd had 4 Te at 2.84 Å. At a charge of +2, with one unpaired electron and 75% of the atoms' spin on four Te, it has 4 Te at 2.88 Å, where Cd had 4 Te at 2.84 Å. At a charge of +1, it has 4 Te at 2.96 Å, where Cd had 4 Te at 2.84 Å. At a charge of 0, with one unpaired electron and 59% of the atoms' spin on one Sb, it has 4 Te at 2.95 to 3.43 Å, where Cd had 4 Te at 2.84 Å, and lies 0.8 Å off the site. At a charge of −1, it has 3 Te at 2.97 to 3.00 Å and 2 Mg at 3.59 Å, where Cd had 4 Te at 2.84 Å (of which 1 Te is now 3.77 Å away), and lies 1.1 Å off the site.", "At a charge of −3 it can rearrange, but the best such structure that was found misses being stable by 0.11 eV where it comes nearest: it has 2 Mg at 2.79 to 2.82 Å and 2 Te at 2.92 to 3.22 Å, where Cd had 4 Te at 2.84 Å (of which 2 Te are now 3.92 Å away), and lies 1.7 Å off the site, and one Te atom has moved 1.4 Å away from the defect's site.", "The defect's own relaxation in DD-RSH-CAM gained 0.03 eV at +3, 0.03 eV at +2, 0.02 eV at +1, 0.01 eV at 0, 0.01 eV at −1, 0.01 eV at −2 and 0.01 eV at −3.", "At a charge of 0 the defect can capture a hole from the valence-band top, which frees 1.98 eV. The atoms then move, by 10.6 amu^½ Å in mass-weighted distance, and give 0.88 eV to phonons, so the emission peaks at 1.10 eV. Of that relaxation, 0.07 eV is the correction for the cell's size, mostly for the ions' polarisation beyond it. The motion and its forces are only those within the cell. By the forces that set off that motion, the phonons' mean energy is 13 meV, and so the Huang–Rhys factor is 65. That makes the band 0.26 eV wide at half its height in the cold, and 0.51 eV at 300 K. The two states' parabolas cross 0.35 eV up, which is the classical barrier to capture without light. Any error in DD-RSH-CAM's gap passes into these energies. Stiff modes rule the phonons' mean energy, so the Huang–Rhys factor is a lower bound. This hybrid's light, as it's calculated here, wasn't checked against measurement.", "That near the valence-band top, and at so high a charge, (+3/+2) may not lie in the gap at all, given the error of the correction for the cell's size. That near the conduction-band bottom, and at so high a charge, (−1/−2) may not lie in the gap at all, given the error of the correction for the cell's size."]}, "run_times": ["HSE06 single point, with a search for lower states, in our DFT code, 2 runs (48 atoms): 160 to 238 s each on 8 vCPUs (AMD EPYC, Intel Xeon).", "HSE06 relaxation, with a search for lower states, in our DFT code, 8 runs (48 atoms): 78 to 597 s each on 8 vCPUs (AMD EPYC, Intel Xeon).", "HSE06 band edges of the host in our DFT code (8 atoms): 6 s on 16 vCPUs (AMD EPYC).", "HSE06 relaxation of the host's own cell in our DFT code (8 atoms): 12 s on 8 vCPUs (Intel Xeon).", "HSE06 band edges of the host in our DFT code (8 atoms): 13 s on 8 vCPUs (Intel Xeon).", "DD-RSH-CAM single point, with a search for lower states, in our DFT code, 2 runs (48 atoms): 216 to 343 s each on 8 vCPUs (AMD EPYC, Intel Xeon).", "DD-RSH-CAM relaxation, with a search for lower states, in our DFT code, 8 runs (48 atoms): 153 to 1,613 s each on 8 vCPUs (AMD EPYC, Intel Xeon).", "DD-RSH-CAM band edges of the host in our DFT code (8 atoms): 9 s on 16 vCPUs (AMD EPYC).", "DD-RSH-CAM relaxation of the host's own cell in our DFT code (8 atoms): 51 s on 8 vCPUs (Intel Xeon).", "DD-RSH-CAM band edges of the host in our DFT code (8 atoms): 52 s on 8 vCPUs (Intel Xeon).", "HSE06 single point of a reference in our DFT code, 2 runs (2 atoms): 17 to 18 s each on 8 vCPUs (AMD EPYC).", "r²SCAN+rVV10 single point, with a search for lower states, in our DFT code, 5 runs (48 atoms): 62 to 184 s each on 8 vCPUs (AMD EPYC, Intel Xeon).", "r²SCAN+rVV10 single point of a reference in our DFT code, 2 runs (2 atoms): 4 to 18 s each on 8 vCPUs (AMD EPYC, Intel Xeon).", "G₀W₀ of the host in our DFT code (8 atoms): 9 s on 16 vCPUs (AMD EPYC).", "G₀W₀ of a doped supercell in our DFT code, 2 runs (48 atoms): 303 to 308 s each on 16 vCPUs (AMD EPYC)."]}